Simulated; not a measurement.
{"formula": "ZrNb2", "space_group": "I4/mmm", "property": "optical response and colour of a metal", "method": {"name": "r²SCAN", "program": "dft", "known_error": "In our tests on 21 metals, its reflectance near 633 nm missed the measured one by 4 percentage points in the median, but by 19 to 28 in copper, TiN and AuAl₂, and in an earlier test by 38 in VN."}, "notes": ["The spectrum is that of independent particles, without local fields or spin–orbit coupling. The free electrons' damping isn't calculated, but taken as 0.1 eV. The transitions between bands are smeared by 0.1 eV, and their lifetimes, which would smooth peaks and dips, are left out.", "A reflectance is a flat surface's at normal incidence, and the colour is that of its mirror reflection in daylight. They and ε are means over polarisations. The film is free-standing and has that mean ε, and the sunlight is AM1.5G. The sphere is far smaller than the wavelength, and a value for a range is a mean over photon energy.", "The lowest plasmon is taken as the first energy at which ε₁ rises through zero with an ε₂ under 2, or under 5 if that zero is sharp. The strongest peak of energy loss can lie far higher. Over 8 eV ε₁ often grazes zero, so the plasmon can be many eV wide, and another zero could have counted. Its energy hasn't been tested against measurement."], "caution": "The crystal's structure or ground state is in some doubt; see the notes after the results.", "values": {"unscreened_plasma_energy_of_free_electrons_eV": 5.56, "least_unscreened_plasma_energy_over_polarisations_eV": 4.52, "polarisation_of_plasmon_and_onset": "across c", "lowest_plasmon_eV": 9.82, "interband_onset_eV": null, "reflectance_percent": {"450 nm": 53, "550 nm": 58, "633 nm": 62, "650 nm": 63}, "permittivity_at_633_nm": {"ε1": -7.2, "ε2": 21}, "interband_ε2": {"0.5 eV": 125, "0.75 eV": 68, "1 eV": 43, "1.25 eV": 26, "1.5 eV": 29, "2 eV": 20, "3 eV": 16, "5 eV": 14}, "plasmonic_quality_−ε1/ε2_at_633_nm": 0.34, "colour_CIELAB": {"L*": 81, "a*": 2, "b*": 5, "C*": 5}, "sunlight_absorbed_by_an_opaque_piece_percent": 33, "daylight_through_a_10_nm_film_percent": 22, "width_of_hyperbolic_range_eV": 0.0, "absorption_of_a_small_sphere_in_water_um2_per_um3": {"400 to 700 nm": 14, "700 to 1350 nm": 4.0}, "mean_interband_ε2_from_800_to_2500_nm": 50}, "structure": {"cell": {"a": 3.382, "c": 10.35}, "sites": [["Zr", "2a", 0, 0, 0], ["Nb", "4e", 0, 0, 0.3176]], "relaxed_in": "r²SCAN", "starting_structure": "a calculated one, made by putting other elements into a structure from the Materials Project or the Crystallography Open Database and relaxing it with the learned potential PET-OMat"}, "ground_state": {"method": "r²SCAN", "program": "dft", "energy_above_hull_meV_per_atom": 55, "magnetic_order": "none"}, "notes_on_the_results": {"notes": ["The free electrons' plasma energy is 5.56 eV (6.0 across c and 4.5 along c). The plasmon is given for light polarised across c, where the crystal conducts best. That polarisation's ε₁ first rises through zero at 3.57 eV, but with an ε₂ of 15 that is too damped to count as a plasmon. The lowest zero that is sharp, or has little loss, is the plasmon at 9.82 eV.", "Up to 8 eV, the mean ε₂ of the transitions between bands has a local peak of 19 at 4.2 eV. For light polarised across c, the ε₂ of the transitions between bands is already over 1 at 0.3 eV, the lowest energy that is looked at, so no onset is given. A clear window, in which it stays under 1 just above the plasmon, is looked for only where the plasmon lies under 5 eV.", "The absorption of a small sphere of it in water has no strong, clear peak between 0.5 and 5 eV, but rises to 33 μm² per μm³ by 5 eV. The sphere's plasmon needs ε₁ near −3.5 and a small ε₂.", "From 3.23 eV to 3.56 eV, ε₁ is negative for one polarisation and positive for another, and that is the widest of several such stretches. But to count as hyperbolic it has to be larger in size than ε₂ in both, and no such range is 0.05 eV wide. Within that stretch it comes nearest at 3.29 eV, where ε is −0.77 + 15i across c and 0.72 + 13i along c.", "The remaining notes are on the crystal's structure and ground state.", "Another structure of this formula, one built by analogy with a form of ZrV₂, in space group P6_3/mmc, lies 29 meV per atom below the crystal."]}, "run_times": {"this_property": ["r²SCAN single point with independent-particle optics (3 atoms, 972 k-points, 486-point k-mesh for the optics, 54 bands, k·p interpolation between the k-points): 24 s on 4 vCPUs (Intel Xeon)."]}}